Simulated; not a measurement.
{"formula": "C10H11F3O2S", "space_group": "P2_1", "property": "effective masses", "method": {"name": "r²SCAN+rVV10 without spin–orbit coupling or phonons, as the bare bands' conductivity masses, averaged over each edge's carriers at 300 K", "program": "The DFT code and BoltzTraP2 26.3.1"}, "notes": ["A carrier's mass is the harmonic mean over directions.", "The distance to the next band is the least at one k-point, among the states within 0.1 eV of the edge.", "Coordinates of k are in the reciprocal axes of the conventional cell.", "The remaining notes are on the crystal's structure and ground state.", "In a crystal of molecules, the gap in r²SCAN+rVV10 was typically 35 to 45% narrower than by G₀W₀ in our tests."], "caution": "Some of these results are doubtful; see the notes after them.", "values": {"electron_mass_mₑ": 2.2, "electron_masses_by_direction_mₑ": {"along c": 1.4, "along b": 1.6, "normal to the bc plane": 41}, "electron_density_of_states_mass_mₑ": 3.3, "effective_density_of_conduction_states_at_300_K_per_cm3": 1.5e+20, "conduction_bottom_at": "zone-boundary point k = (0.5, 0, 0)", "distance_to_the_next_conduction_band_eV": 0.26, "hole_mass_mₑ": 4.0, "hole_masses_by_direction_mₑ": {"along b": 2.5, "along c": 3.2, "normal to the bc plane": 28}, "hole_density_of_states_mass_mₑ": 4.5, "effective_density_of_valence_states_at_300_K_per_cm3": 2.4e+20, "valence_top_at": "zone-boundary point k = (0.5, 0, 0)", "distance_to_the_next_valence_band_eV": 0.12}, "structure": {"cell": {"a": 6.172, "b": 8.859, "c": 9.7, "beta": 102.22}, "sites": [["C", "2a", 0.0076, 0, 0.2113], ["C", "2a", 0.1137, 0.9083, 0.3413], ["C", "2a", 0.2503, 0.9765, 0.8048], ["C", "2a", 0.2694, 0.8842, 0.6925], ["C", "2a", 0.3557, 0.4753, 0.2912], ["C", "2a", 0.3767, 0.5645, 0.177], ["C", "2a", 0.3627, 0.8984, 0.3538], ["C", "2a", 0.3992, 0.1709, 0.9893], ["C", "2a", 0.4252, 0.0692, 0.8707], ["C", "2a", 0.4659, 0.8876, 0.6434], ["H", "2a", 0.1038, 0.2596, 0.6274], ["H", "2a", 0.0753, 0.9689, 0.432], ["H", "2a", 0.0973, 0.977, 0.8426], ["H", "2a", 0.1326, 0.812, 0.6433], ["H", "2a", 0.2048, 0.4755, 0.3312], ["H", "2a", 0.2375, 0.6339, 0.126], ["H", "2a", 0.2356, 0.2233, 0.968], ["H", "2a", 0.4019, 0.8453, 0.2604], ["H", "2a", 0.4162, 0.1081, 0.0879], ["H", "2a", 0.4466, 0.0071, 0.3731], ["H", "2a", 0.4752, 0.7596, -0.0073], ["O", "2a", 0.0239, 0.7624, 0.327], ["O", "2a", 0.2667, 0.2725, 0.5082], ["S", "2a", 0.4911, 0.7723, 0.497], ["F", "2a", 0.0444, 0.9375, 0.0916], ["F", "2a", 0.0839, 0.1424, 0.2166], ["F", "2a", 0.2136, 0.5071, 0.8013]], "relaxed_in": "r²SCAN+rVV10", "starting_structure": "a measured one from the Crystallography Open Database"}, "ground_state": {"method": "r²SCAN+rVV10", "program": "dft", "energy_above_hull_meV_per_atom": 233, "magnetic_order": "none"}, "notes_on_the_results": {"notes": ["The remaining notes are on the crystal's structure and ground state.", "Its volume ends 8% smaller than in the measured structure from which it began. The calculation leaves out thermal and zero-point expansion."], "on_the_method": {"known_error": "We have no test on crystals of molecules or on bands as narrow as its holes', whose masses depend strongly on the functional, and whose real carriers often hop as small polarons."}}, "run_times": {"this_property": ["r²SCAN+rVV10 single point with band energies, 5 runs (54 atoms, 24 k-points): from 17 s (bands at 38 k-points) to 2.4 min (bands at 320 k-points) on 16 vCPUs, summing to 5.1 min.", "BoltzTraP2, band interpolation and Boltzmann transport (54 atoms, 4 bands, 400 irreducible k-points): 5 s on 4 vCPUs (AMD EPYC).", "Together these used 82 vCPU-minutes."]}}